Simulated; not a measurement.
{"formula": "NbWCo", "space_group": "Fddd", "property": "electric field gradients and quadrupole couplings", "method": {"name": "r²SCAN", "program": "dft", "known_error": "In our tests on 74 crystals, 83 quadrupole couplings of various elements lay typically 10% from the measured ones, and within 25% four times in five, though small ones can be far off."}, "notes": ["The gradients are for atoms at rest. Vzz is the tensor's principal value of largest size. A coupling is the size of eQVzz/h, for the isotope's tabulated quadrupole moment Q (Stone, IAEA, INDC(NDS)-0833, 2021).", "Spin–orbit coupling is left out, which can move the gradients at and beside W. In our tests it moved some heavy elements' by next to nothing, and Bi's in Bi₂Se₃ by over half.", "We haven't compared a gradient at W with measurement, so the known error doesn't cover it.", "The remaining notes are on the crystal's structure and ground state.", "r²SCAN puts the magnetic metals Cr, Fe and Co too low in energy beside many of their compounds, so one that has been made can seem unstable, most of all where that element is among its competing phases."], "caution": "Some of these results are doubtful; see the notes after them.", "structure": {"origin_choice": 2, "cell": {"a": 4.888, "b": 8.403, "c": 17.102}, "sites": [["Nb", "16g", 0.125, 0.125, 0.045], ["W", "16f", 0.125, 0.4536, 0.125], ["Co", "16g", 0.125, 0.125, 0.5017]], "relaxed_in": "r²SCAN", "starting_structure": "a calculated one from the Alexandria database"}, "values": {"sites": {"Nb": {"Vzz_1e21_V_per_m2": 7.0, "asymmetry": 0.62, "Vzz_axis": "along c (towards a neighbouring Nb)", "isotope": "93Nb", "quadrupole_coupling_size_MHz": 54.2, "highest_NQR_line_MHz": 8.74}, "W": {"Vzz_1e21_V_per_m2": -13.7, "asymmetry": 0.74}, "Co": {"Vzz_1e21_V_per_m2": -1.81, "asymmetry": 0.36, "isotope": "59Co", "quadrupole_coupling_size_MHz": 18.4, "highest_NQR_line_MHz": 3.89}}}, "ground_state": {"method": "r²SCAN", "program": "dft", "energy_above_hull_meV_per_atom": 107, "magnetic_order": "none"}, "notes_on_the_results": {"notes": ["By Löwdin's projections, Nb's d orbitals hold 4.38 electrons, and dxy + dx²−y² − (dxz + dyz)/2 − dz² is −0.03, with z along the axis of Vzz. These counts move charge from anions to cations, so they compare only between sites with like neighbours, and to about 0.03 electron. A positive imbalance makes Vzz more positive, but uneven p orbitals, which aren't counted, often outweigh it.", "At W and Co, a coarser mesh of k-points may change the gradient by up to a quarter, or by 0.04 × 10²¹ V/m² where it is small."]}, "run_times": {"this_property": ["r²SCAN single point with electric field gradients (12 atoms, 1,200 k-points): 32 s on 16 vCPUs (Intel Xeon).", "r²SCAN single point with electric field gradients (12 atoms, 480 k-points): 69 s on 4 vCPUs (Intel Xeon).", "r²SCAN single point (12 atoms, 480 k-points): 32 s on 4 vCPUs (AMD EPYC).", "Together these used 15 vCPU-minutes."]}}